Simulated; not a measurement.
{"formula": "LiInAl2Cl8", "space_group": "P-3m1", "property": "orbital make-up of the electronic states", "method": {"name": "r²SCAN+rVV10, with Löwdin's projections of the states", "program": "our DFT code", "known_error": "In our tests on 61 crystals, our DFT code and VASP agreed within 0.05 eV on a centre and 1 point on a share nine times in ten, but another choice of orbitals often changes a share by 10 to 60% of itself, and typically moves a centre by 0.1 eV, or by 0.3 for an early metal's d and 0.7 for a metal's p."}, "notes": ["Our DFT code projects the states on free atoms' orbitals, made orthogonal by Löwdin's method, and our own script averages over energy, so counts and shares are approximate.", "A shell's centre is the mean energy of the middle 80% of its filled states, over all its element's atoms, and its marks are the means around their 10% and 90% points. Its count includes its share of the bonds, so a formally empty shell has one too.", "Energies are from the valence-band top, and states are counted down to −17 eV. A shell may have gaps between its marks, so its centre is a mean and needn't be a level. Weight in a distant band can pull a mark far out, and the centre too.", "The shares of the highest filled and the lowest empty state are means over any states that are degenerate with them. Those within 0.3 eV can differ, since a flatter band nearby can outweigh that state.", "The rest of the states lies in shells that aren't named, such as most elements' outer s, or in no orbital, as between the atoms. Most metals' empty p shells aren't projected on, so their neighbours' counts and shares take in part of that weight.", "These states are calculated without spin–orbit coupling, which would split In 5p.", "The remaining notes are on the crystal's structure and ground state.", "The gap of a halide in r²SCAN+rVV10 is typically 25 to 35% too narrow, by our tests."], "values": {"filled_shells": {"In 5s": {"electrons_per_atom": 2.0, "centre_eV": -1.37, "lower_mark_eV": -3.9, "upper_mark_eV": -0.1}, "In 5p": {"electrons_per_atom": 0.6, "centre_eV": null, "lower_mark_eV": null, "upper_mark_eV": -2.0}, "Al 3p": {"electrons_per_atom": 1.4, "centre_eV": null, "lower_mark_eV": null, "upper_mark_eV": -2.7}, "Cl 3p": {"electrons_per_atom": 5.5, "centre_eV": -2.38, "lower_mark_eV": -4.4, "upper_mark_eV": -1.3}}, "shares_within_0.3_eV_of_the_valence_band_top_percent": {"In 5s": 58, "Cl 3p": 40, "the rest": 2}, "shares_within_0.3_eV_of_the_conduction_band_bottom_percent": {"In 5p": 84, "Cl 3p": 6, "Al 3p": 1, "the rest": 9}, "shares_of_the_highest_filled_state_percent": {"In 5s": 56, "Cl 3p": 44, "the rest": 1}, "shares_of_the_lowest_empty_state_percent": {"In 5p": 87, "Cl 3p": 6, "the rest": 7}}, "structure": {"cell": {"a": 6.925, "c": 8.319}, "sites": [["Li", "1a", 0, 0, 0], ["In", "1b", 0, 0, 0.5], ["Al", "2d", "1/3", "2/3", 0.2831], ["Cl", "2d", "1/3", "2/3", 0.5384], ["Cl", "6i", 0.1655, 0.8345, 0.1931]], "relaxed_in": "r²SCAN+rVV10", "starting_structure": "a calculated one from the Alexandria database"}, "ground_state": {"method": "r²SCAN+rVV10", "program": "our DFT code", "energy_above_hull_meV_per_atom": 49, "magnetic_order": "none"}, "notes_on_the_results": {"notes": ["Part of In 5p lies far down, among the s bands, which pull its lower mark down to −15.0 eV, and can pull its centre too, which comes out at −4.68 eV, so neither is given as a value.", "Part of Al 3p lies far down, among the s bands, which pull its lower mark down to −14.8 eV, and can pull its centre too, which comes out at −8.10 eV, so neither is given as a value."]}, "run_times": {"this_property": ["Our DFT code, r²SCAN+rVV10 single point with density of states (12 atoms, 75 k-points, 700-point k-mesh for the density of states): 28 s on 16 vCPUs (Intel Xeon)."]}}